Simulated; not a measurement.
{"series": "Ions by the loss of Cl from ZrFₙCl2, in the gas", "what_changes": "the number of F ligands, n", "about": "These values are gathered from the members' own records, and the series may have further members that aren't given here. A pair of members is compared in the methods that have both. The methods disagree on it if two put it in opposite orders, each by more than any stated margin, and it's otherwise too close to tell if one is within that margin. Signs are counted likewise. A percentage is null where the mean size is within the margin. Agreement between methods doesn't show that they're right.", "quantities": [{"quantity": "the threshold at 0 K of dissociative attachment, with the electron on what is lost, in eV", "methods_and_checks": ["A threshold is the least energy that an electron has to bring for the parts at rest, with no barrier or resonance calculated, and a negative one means that the step gives out energy. Single points in PySCF, in a triple-zeta basis with diffuse functions (quadruple zeta for CCSD(T)), on ωB97X-D3(BJ) structures, with a shared spin–orbit shift and, unless the value is vertical, zero-point energy. A member may never have been made. Each ion has the lowest form that any start reached. Other isomers weren't searched for, and may lie lower. Thresholds of attachment aren't checked against measurements."], "members": [{"member": "e⁻ + ZrCl2 → ZrCl + Cl⁻", "note": "The doublet of ZrCl lies too close to its quartet to be sure of its spin.", "ωB97M-V": 1.77, "PBE0-D3(BJ)": 1.74, "r²SCAN-D4": 1.72, "B2GP-PLYP-D3(BJ)": 1.94, "CCSD(T)": 1.92}, {"member": "e⁻ + ZrFCl2 → ZrFCl + Cl⁻", "ωB97M-V": 1.77, "PBE0-D3(BJ)": 1.77, "r²SCAN-D4": 1.78, "B2GP-PLYP-D3(BJ)": 1.86, "CCSD(T)": 1.84}, {"member": "e⁻ + ZrF2Cl2 → ZrF2Cl + Cl⁻", "ωB97M-V": 1.41, "PBE0-D3(BJ)": 1.45, "r²SCAN-D4": 1.48, "B2GP-PLYP-D3(BJ)": 1.52, "CCSD(T)": 1.48}], "agreement": {"margin": 0.05, "all methods": {"on_each_member's_sign": {"agree": 3, "disagree": 0}, "on_each_pair's_order": {"agree": 2, "disagree": 1}}, "PBE0-D3(BJ) against ωB97M-V": {"on_each_member's_sign": {"agree": 3, "disagree": 0}, "on_each_pair's_order": {"agree": 2, "disagree": 0, "too_close_to_tell": 1}, "mean_difference": 0.00333, "mean_absolute_difference_as_percent_of_the_mean_size": 1.4, "mean_absolute_difference_in_changes_between_members_as_percent_of_their_mean_size": 19.4}, "r²SCAN-D4 against ωB97M-V": {"on_each_member's_sign": {"agree": 3, "disagree": 0}, "on_each_pair's_order": {"agree": 2, "disagree": 0, "too_close_to_tell": 1}, "mean_difference": 0.01, "mean_absolute_difference_as_percent_of_the_mean_size": 2.6, "mean_absolute_difference_in_changes_between_members_as_percent_of_their_mean_size": 33.3}, "B2GP-PLYP-D3(BJ) against ωB97M-V": {"on_each_member's_sign": {"agree": 3, "disagree": 0}, "on_each_pair's_order": {"agree": 2, "disagree": 0, "too_close_to_tell": 1}, "mean_difference": 0.123, "mean_absolute_difference_as_percent_of_the_mean_size": 7.5, "mean_absolute_difference_in_changes_between_members_as_percent_of_their_mean_size": 22.2}, "CCSD(T) against ωB97M-V": {"on_each_member's_sign": {"agree": 3, "disagree": 0}, "on_each_pair's_order": {"agree": 2, "disagree": 0, "too_close_to_tell": 1}, "mean_difference": 0.0967, "mean_absolute_difference_as_percent_of_the_mean_size": 5.9, "mean_absolute_difference_in_changes_between_members_as_percent_of_their_mean_size": 22.2}}}, {"quantity": "the threshold at 0 K of dissociative ionisation, in eV", "methods_and_checks": ["A threshold is the least energy that an electron has to bring for the parts at rest, with no barrier or resonance calculated, and a negative one means that the step gives out energy. Single points in PySCF, in a triple-zeta basis with diffuse functions (quadruple zeta for CCSD(T)), on ωB97X-D3(BJ) structures, with a shared spin–orbit shift and, unless the value is vertical, zero-point energy. A member may never have been made. Each ion has the lowest form that any start reached. Other isomers weren't searched for, and may lie lower. The check that follows covers only the members that are marked as within it. On 16 measured thresholds of dissociative ionisation (of halomethanes, three hydrides and three carbonyls), ωB97M-V is off by a mean of 0.25 eV (2.1%), which passes the limit of 3% that was set beforehand, as do its trends."], "members": [{"member": "e⁻ + ZrCl2 → ZrCl⁺ + Cl + 2 e⁻", "ωB97M-V": 11.88, "PBE0-D3(BJ)": 11.89, "r²SCAN-D4": 11.95, "B2GP-PLYP-D3(BJ)": 11.9, "CCSD(T)": 11.92}, {"member": "e⁻ + ZrFCl2 → ZrFCl⁺ + Cl + 2 e⁻", "ωB97M-V": 12.5, "PBE0-D3(BJ)": 12.51, "r²SCAN-D4": 12.56, "B2GP-PLYP-D3(BJ)": 12.58, "CCSD(T)": 12.59}, {"member": "e⁻ + ZrF2Cl2 → ZrF2Cl⁺ + Cl + 2 e⁻", "ωB97M-V": 12.9, "PBE0-D3(BJ)": 12.87, "r²SCAN-D4": 12.9, "B2GP-PLYP-D3(BJ)": 12.96, "CCSD(T)": 12.95}], "agreement": {"margin": 0.05, "all methods": {"on_each_member's_sign": {"agree": 3, "disagree": 0}, "on_each_pair's_order": {"agree": 3, "disagree": 0}}, "PBE0-D3(BJ) against ωB97M-V": {"on_each_member's_sign": {"agree": 3, "disagree": 0}, "on_each_pair's_order": {"agree": 3, "disagree": 0}, "mean_difference": -0.00333, "mean_absolute_difference_as_percent_of_the_mean_size": 0.1, "mean_absolute_difference_in_changes_between_members_as_percent_of_their_mean_size": 3.9}, "r²SCAN-D4 against ωB97M-V": {"on_each_member's_sign": {"agree": 3, "disagree": 0}, "on_each_pair's_order": {"agree": 3, "disagree": 0}, "mean_difference": 0.0433, "mean_absolute_difference_as_percent_of_the_mean_size": 0.3, "mean_absolute_difference_in_changes_between_members_as_percent_of_their_mean_size": 6.9}, "B2GP-PLYP-D3(BJ) against ωB97M-V": {"on_each_member's_sign": {"agree": 3, "disagree": 0}, "on_each_pair's_order": {"agree": 3, "disagree": 0}, "mean_difference": 0.0533, "mean_absolute_difference_as_percent_of_the_mean_size": 0.4, "mean_absolute_difference_in_changes_between_members_as_percent_of_their_mean_size": 5.9}, "CCSD(T) against ωB97M-V": {"on_each_member's_sign": {"agree": 3, "disagree": 0}, "on_each_pair's_order": {"agree": 3, "disagree": 0}, "mean_difference": 0.06, "mean_absolute_difference_as_percent_of_the_mean_size": 0.5, "mean_absolute_difference_in_changes_between_members_as_percent_of_their_mean_size": 4.9}}}, {"quantity": "the threshold at 0 K of dissociative attachment, with the electron on what remains, in eV", "methods_and_checks": ["A threshold is the least energy that an electron has to bring for the parts at rest, with no barrier or resonance calculated, and a negative one means that the step gives out energy. Single points in PySCF, in a triple-zeta basis with diffuse functions (quadruple zeta for CCSD(T)), on ωB97X-D3(BJ) structures, with a shared spin–orbit shift and, unless the value is vertical, zero-point energy. A member may never have been made. Each ion has the lowest form that any start reached. Other isomers weren't searched for, and may lie lower. Thresholds of attachment aren't checked against measurements."], "members": [{"member": "e⁻ + ZrCl2 → ZrCl⁻ + Cl", "note": "In the reference determinant of B2GP-PLYP-D3(BJ), ZrCl⁻ is a mixture of spins (⟨S²⟩ is 2.22, against 2.00 for a pure triplet), which makes B2GP-PLYP-D3(BJ) less sure.", "ωB97M-V": 4.23, "PBE0-D3(BJ)": 4.32, "r²SCAN-D4": 4.39, "B2GP-PLYP-D3(BJ)": 4.37, "CCSD(T)": 4.15}, {"member": "e⁻ + ZrFCl2 → ZrFCl⁻ + Cl", "note": "The methods disagree on the spin of ZrFCl⁻: the quartet is lower in r²SCAN-D4, by up to 0.04 eV. The relaxed ZrFCl⁻ is taken as the doublet in every method.", "ωB97M-V": 4.01, "PBE0-D3(BJ)": 4.19, "r²SCAN-D4": 4.39, "B2GP-PLYP-D3(BJ)": 4.07, "CCSD(T)": 3.94}, {"member": "e⁻ + ZrF2Cl2 → ZrF2Cl⁻ + Cl", "ωB97M-V": 3.85, "PBE0-D3(BJ)": 3.96, "r²SCAN-D4": 4.12, "B2GP-PLYP-D3(BJ)": 3.89, "CCSD(T)": 3.76}], "agreement": {"margin": 0.05, "all methods": {"on_each_member's_sign": {"agree": 3, "disagree": 0}, "on_each_pair's_order": {"agree": 2, "disagree": 0, "too_close_to_tell": 1}}, "PBE0-D3(BJ) against ωB97M-V": {"on_each_member's_sign": {"agree": 3, "disagree": 0}, "on_each_pair's_order": {"agree": 3, "disagree": 0}, "mean_difference": 0.127, "mean_absolute_difference_as_percent_of_the_mean_size": 3.1, "mean_absolute_difference_in_changes_between_members_as_percent_of_their_mean_size": 23.7}, "r²SCAN-D4 against ωB97M-V": {"on_each_member's_sign": {"agree": 3, "disagree": 0}, "on_each_pair's_order": {"agree": 2, "disagree": 0, "too_close_to_tell": 1}, "mean_difference": 0.27, "mean_absolute_difference_as_percent_of_the_mean_size": 6.7, "mean_absolute_difference_in_changes_between_members_as_percent_of_their_mean_size": 57.9}, "B2GP-PLYP-D3(BJ) against ωB97M-V": {"on_each_member's_sign": {"agree": 3, "disagree": 0}, "on_each_pair's_order": {"agree": 3, "disagree": 0}, "mean_difference": 0.08, "mean_absolute_difference_as_percent_of_the_mean_size": 2.0, "mean_absolute_difference_in_changes_between_members_as_percent_of_their_mean_size": 26.3}, "CCSD(T) against ωB97M-V": {"on_each_member's_sign": {"agree": 3, "disagree": 0}, "on_each_pair's_order": {"agree": 3, "disagree": 0}, "mean_difference": -0.08, "mean_absolute_difference_as_percent_of_the_mean_size": 2.0, "mean_absolute_difference_in_changes_between_members_as_percent_of_their_mean_size": 5.3}}}]}